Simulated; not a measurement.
{"material": "amorphous Ta₄₀La₃₆Hf₂₄ oxide", "family": "amorphous high-κ oxides", "design": {"base": "Hf", "second": "La", "second_percent": 36, "third": "Ta", "third_percent": 40, "fourth": null, "fourth_percent": 0, "nitrogen": 0}, "nominal_atomic_percent": {"Hf": 7.95, "La": 11.92, "O": 66.89, "Ta": 13.25}, "method": "One cell of this glass, which learned potentials quenched from the melt and DFT then relaxed. One cell's values scatter about the glass's. Springs kept the hot anions from pairing. So fast a quench leaves more disorder than a real glass has, and the composition may really crystallise or unmix. VASP then calculated the cells in r²SCAN+rVV10 at one k-point, without spin. A cell counts as relaxed if no force is over 0.15 eV/Å. A learned potential proposes how the ions follow a strain or a field, and directions in which it slides are pinned. That can leave one cell's modulus a fifth too high. The moduli are Voigt's averages, an upper bound. Neighbours are counted within 1.32 times the cation's usual distance to its three nearest anions, and their means are over the cations. The mean bond length averages each kind of bond's median. The formation energy is from the elements' crystals and molecules, whose runs had their own cutoff and k-meshes, with no correction. The electrons' responses are plain r²SCAN's. The spectrum is of independent electrons on a finer mesh, with the empty bands raised by HSE06's shift. Tauc's line is fitted where α is 30,000 to 200,000 per cm, and no gap is given where it ends well below the cells' lowest transitions. The index is at 633 nm, from ε∞ in a finite field, with that spectrum's dispersion.", "check_against_measurements": {"summary": "Against measurements on dense films and bulk glasses of oxides and oxynitrides, this method's mean error, and its root-mean-square error in a change, were: density 1% low and 5% (45 cases); Young's modulus 18% low and 21% (29 cases); index 1% high and 3% (34 cases); dielectric constant κ 3% low and 37% (76 cases); Tauc gap 13% low and 23% (31 cases, and 1 with no value). Over amorphous materials of all sorts, they were 1% high and 2% for 50 bond lengths, and 1% high and 13% for 53 coordination numbers. No formation energy or thermal conductivity was compared.", "properties": {"density": {"bar": "met", "least_change_taken_as_resolved": "12%"}, "Young's modulus": {"bar": "missed, with an error in a change of 21% (23% among films), against a bar of 11% and 64% for predicting no change", "least_change_taken_as_resolved": "26%"}, "refractive index": {"bar": "missed, with an error in a change of 4.1% among films, against a bar of 3.5% and 19% for predicting no change", "least_change_taken_as_resolved": "7%"}, "dielectric constant κ": {"bar": "missed, with an error in a change of 37% (45% among films), against a bar of 15% and 90% for predicting no change", "least_change_taken_as_resolved": "57%"}, "Tauc gap": {"bar": "missed, with an error in a change of 23%, against a bar of 9% and 39% for predicting no change", "least_change_taken_as_resolved": "26%"}, "mean bond length": {"bar": "missed, with an error in a change of 2.7% among films, against a bar of 2% and 22% for predicting no change", "least_change_taken_as_resolved": "4%"}, "mean coordination number": {"bar": "missed, with an error in a change of 13% (15% among films), against a bar of 10% and 69% for predicting no change", "least_change_taken_as_resolved": "17%"}}}, "known_limit": "In the comparison with measurements, five of nine films with much La or Zr had a calculated κ of 1.6 to 1.8 times the measured one, though two of LaLuO₃ had a third too little. So a rise in κ that comes from adding either may not be real.", "atoms_in_the_cell": {"Hf": 8, "La": 13, "O": 68, "Ta": 13}, "density_g_per_cm3": 7.996, "mean_coordination": 6.676, "mean_bond_length_angstrom": 2.252, "formation_energy_ev_per_atom": -3.521, "static_dielectric_constant": 25.722, "refractive_index": 2.125, "tauc_gap_ev": 4.956, "electronic_dielectric_constant": 4.362, "hse06_gap_between_levels_at_gamma_ev": 4.712, "failures": ["It gave no elastic constants. They came out unstable, which this method's noise can cause."], "structure_from_the_learned_potential": {"cubic_cell_side_angstrom": 11.207, "positions_angstrom": {"Hf": [[11.16, 0.107, 8.322], [9.981, 5.748, 0.602], [0.004, 2.033, 0.339], [10.276, 5.424, 4.628], [2.669, 10.022, 6.891], [7.055, 10.527, 3.502], [7.643, 10.399, 8.905], [6.499, 5.299, 0.928]], "La": [[11.089, 4.448, 8.625], [9.909, 8.305, 6.274], [5.725, 8.652, 6.451], [1.06, 7.975, 9.548], [5.527, 1.368, 6.968], [5.288, 0.97, 0.059], [2.912, 5.228, 0.197], [1.664, 2.442, 5.876], [9.163, 10.136, 0.768], [4.156, 8.05, 2.395], [4.511, 4.055, 3.625], [8.244, 2.454, 2.613], [7.947, 4.236, 6.464]], "O": [[8.803, 3.51, 8.602], [10.164, 4.989, 6.609], [4.375, 10.658, 6.051], [8.334, 6.386, 5.192], [10.988, 5.51, 2.421], [4.465, 1.608, 2.425], [7.304, 5.942, 8.011], [8.996, 3.836, 4.359], [8.181, 8.833, 10.315], [4.19, 1.164, 9.035], [7.894, 1.885, 6.348], [6.642, 10.646, 7.252], [1.265, 8.863, 1.03], [3.742, 10.145, 0.108], [1.725, 2.002, 3.166], [4.742, 5.759, 1.721], [5.269, 5.33, 10.307], [6.985, 3.385, 0.014], [5.538, 8.048, 0.534], [2.222, 11.181, 4.883], [3.012, 4.974, 5.404], [7.198, 0.247, 1.672], [2.66, 4.484, 2.472], [8.049, 6.123, 2.104], [6.027, 0.87, 4.429], [5.931, 7.157, 3.868], [3.031, 8.23, 5.835], [0.215, 9.554, 3.445], [10.528, 2.705, 2.195], [10.687, 1.776, 7.035], [0.371, 5.944, 10.635], [5.96, 10.252, 10.045], [7.937, 8.949, 2.405], [9.952, 7.09, 8.676], [4.311, 6.405, 7.312], [7.234, 1.242, 9.44], [5.686, 3.89, 7.607], [8.169, 6.034, 10.741], [3.18, 7.501, 10.527], [3.577, 9.234, 8.458], [0.979, 10.368, 10.032], [9.555, 10.876, 9.431], [1.952, 0.626, 7.705], [2.637, 10.794, 2.444], [8.02, 8.587, 7.727], [5.916, 7.681, 9.012], [7.62, 9.015, 4.905], [8.671, 0.473, 4.038], [3.897, 2.09, 5.116], [2.035, 3.341, 8.046], [0.653, 9.465, 7.461], [9.986, 7.44, 3.802], [10.253, 7.744, 1.04], [5.051, 9.993, 3.43], [9.606, 10.645, 6.751], [1.605, 6.238, 7.983], [3.494, 3.281, 10.359], [9.216, 1.411, 0.199], [0.226, 0.209, 1.462], [6.493, 3.962, 2.456], [0.573, 4.049, 4.505], [9.851, 3.808, 10.966], [1.98, 7.158, 2.81], [2.127, 1.241, 11.198], [0.35, 1.891, 9.523], [1.123, 3.646, 0.666], [0.639, 6.73, 5.459], [11.037, 1.07, 4.611]], "Ta": [[0.972, 0.129, 3.42], [2.358, 6.476, 6.264], [2.559, 2.044, 9.347], [1.935, 10.56, 0.497], [9.42, 0.989, 5.777], [0.958, 3.697, 2.663], [8.321, 2.642, 10.17], [0.299, 7.826, 2.548], [8.182, 7.298, 9.212], [4.155, 0.53, 3.904], [5.481, 5.542, 8.456], [4.724, 8.662, 10.184], [7.767, 7.383, 3.593]]}}, "structure_relaxed_by_dft": {"cubic_cell_side_angstrom": 11.15, "positions_angstrom": {"Hf": [[11.091, 0.134, 8.263], [9.906, 5.723, 0.622], [0.001, 2.002, 0.347], [10.216, 5.384, 4.617], [2.649, 9.986, 6.849], [7.028, 10.484, 3.486], [7.594, 10.358, 8.851], [6.444, 5.32, 0.896]], "La": [[11.025, 4.434, 8.607], [9.864, 8.319, 6.198], [5.678, 8.611, 6.369], [1.055, 7.927, 9.497], [5.486, 1.378, 6.931], [5.23, 1.042, 0.066], [2.899, 5.175, 0.185], [1.677, 2.459, 5.862], [9.108, 10.067, 0.763], [4.125, 8.035, 2.321], [4.498, 4.04, 3.611], [8.17, 2.44, 2.57], [7.906, 4.204, 6.44]], "O": [[8.75, 3.507, 8.572], [10.127, 4.991, 6.586], [4.348, 10.621, 5.996], [8.258, 6.272, 5.131], [10.944, 5.491, 2.422], [4.45, 1.601, 2.399], [7.261, 5.914, 7.941], [8.998, 3.693, 4.398], [8.149, 8.792, 10.245], [4.158, 1.105, 8.973], [7.798, 1.87, 6.348], [6.588, 10.58, 7.206], [1.273, 8.793, 1.072], [3.758, 10.042, 0.175], [1.745, 1.983, 3.159], [4.682, 5.723, 1.697], [5.236, 5.283, 10.221], [6.921, 3.36, 0.059], [5.577, 7.884, 0.478], [2.214, 11.129, 4.896], [2.973, 4.922, 5.373], [7.148, 0.261, 1.665], [2.648, 4.45, 2.456], [8.048, 6.078, 2.063], [6.013, 0.889, 4.39], [5.87, 7.1, 3.845], [3.009, 8.22, 5.759], [0.218, 9.472, 3.507], [10.474, 2.669, 2.192], [10.631, 1.837, 7.018], [0.366, 5.915, 10.587], [5.931, 10.197, 10.013], [7.863, 8.892, 2.37], [9.935, 7.058, 8.614], [4.264, 6.414, 7.22], [7.173, 1.243, 9.388], [5.623, 3.893, 7.492], [8.125, 5.998, 10.654], [3.158, 7.463, 10.505], [3.572, 9.178, 8.419], [0.97, 10.304, 9.996], [9.506, 10.843, 9.386], [1.942, 0.648, 7.679], [2.634, 10.73, 2.468], [7.994, 8.55, 7.652], [5.894, 7.64, 8.922], [7.609, 8.949, 4.866], [8.648, 0.467, 4.013], [3.889, 2.095, 5.097], [2.071, 3.374, 8.065], [0.645, 9.439, 7.395], [9.883, 7.397, 3.782], [10.208, 7.716, 1.05], [5.032, 9.92, 3.454], [9.553, 10.653, 6.711], [1.58, 6.229, 7.896], [3.57, 3.164, 10.4], [9.162, 1.387, 0.201], [0.225, 0.178, 1.486], [6.474, 4.004, 2.472], [0.57, 4.022, 4.494], [9.779, 3.784, 10.952], [2.012, 7.093, 2.813], [2.114, 1.215, 0.016], [0.365, 1.891, 9.475], [1.113, 3.621, 0.646], [0.628, 6.72, 5.355], [11.0, 1.094, 4.608]], "Ta": [[0.952, 0.118, 3.429], [2.347, 6.461, 6.192], [2.55, 2.024, 9.32], [1.936, 10.485, 0.516], [9.364, 1.068, 5.739], [0.955, 3.667, 2.658], [8.262, 2.634, 10.135], [0.314, 7.756, 2.568], [8.156, 7.262, 9.13], [4.122, 0.517, 3.891], [5.432, 5.537, 8.372], [4.714, 8.619, 10.117], [7.715, 7.332, 3.564]]}}, "run_times": ["melt and quench on the learned potential PET-MAD-S 1.6 (with VASP's single points, to correct its pressure), 6 runs (97 to 103 atoms): 6,123 to 11,143 s each on 4 vCPUs (AMD EPYC).", "r²SCAN+rVV10 relaxation in VASP, 6 runs (97 to 103 atoms): 510 to 6,084 s each on 16 vCPUs (AMD EPYC).", "r²SCAN response to a field in VASP, 4 runs (97 to 103 atoms): 1,760 to 4,376 s each on 16 vCPUs (AMD EPYC).", "r²SCAN+rVV10 force constants in VASP, 4 runs (97 to 103 atoms): 652 to 1,255 s each on 16 vCPUs (AMD EPYC, Intel Xeon).", "r²SCAN+rVV10 elastic constants in VASP, 5 runs (97 to 103 atoms): 1,685 to 2,225 s each on 16 vCPUs (AMD EPYC, Intel Xeon).", "HSE06 levels in VASP, 4 runs (97 to 103 atoms): 532 to 574 s each on 16 vCPUs (AMD EPYC).", "r²SCAN optical spectrum in VASP, 4 runs (97 to 103 atoms): 1,161 to 1,778 s each on 16 vCPUs (AMD EPYC).", "r²SCAN+rVV10 elastic constants in VASP, with no result: 2,021 s on 16 vCPUs (AMD EPYC)."]}